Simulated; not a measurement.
{"fragment": "CH3", "formula": "CH3", "covered_by": "PF3*, 4 in the cell, or 3.6 a nm²", "face": "Mo(110)", "about": "Part of a network of reactions for the thermal atomic layer deposition of Mo on itself. The slab was cut from the crystal at rev-vdW-DF2's lattice (a = 3.149 Å), and is 6.7 Å thick, with its lowest 50% of atoms held. In rev-vdW-DF2's tests of this slab with Cl, CO and an adatom, a finer k-mesh than the energies' moved an energy of adsorption by up to 0.03 eV (1.5%), a wider cell (where the site was the same) by 0.02 eV (0.8%), and more held layers by 0.02 eV (0.9%), where the percentages are of those energies' mean size. ", "method": "Plane-wave PAW DFT in our DFT code. rev-vdW-DF2 made the structures and vibrations, from starts that learned potentials proposed, and r²SCAN+rVV10, optB88-vdW and RPBE are single points on those structures. optB88-vdW is close kin to rev-vdW-DF2, so their agreement shows little. RPBE has no dispersion, so it binds large fragments too weakly, to the slab and to each other. A star marks what is adsorbed. Energies are electronic, with no zero-point energy unless they say so. PET-MAD ran with D3 dispersion. The slab is Mo64, with its lowest 32 atoms held, in a cell of 1.12 nm² by 22.5 Å, with a dipole correction. Its k-mesh is 2×2 shifted for structures and 3×3 for energies, which are extrapolated from a Gaussian smearing of 0.2 eV. Each energy had a search for lower electronic states. rev-vdW-DF2's also tested for a magnet, and the other methods have spin only where it found one. In a bond or a structure the slab's atoms are marked (s) and the layer's (l), and z is from the slab's highest atom under the layer alone. Atoms count as bonded within 1.22 times the sum of their covalent radii plus 0.1 Å, and hollows of different stacking aren't told apart. Wavenumbers are with the slab held still, so by the reduced mass the stretch of a bond to one of its atoms is too low, by up to about half where that atom is much the lighter. The layer is held still too, so the stretch of a heavy atom's bond to one of its light atoms can be several times too low. The layer's copies are spectators, and whatever the equation names is added to them. Every structure has that same count, which stay whole on the slab but are arranged anew, and its energy is taken against the layer alone, as its own search arranged it, which needn't be the lowest way. What is added can squeeze the spectators into the rest of a small cell, which can cost more than on a wide face at this coverage. Only a metal atom that is added, bare or in a complex, may bond to spectators, and not if one of its ligands is their like. Any other bond to one counts as another species, and so as another step. Whether such a layer would form, or last at a process's temperature, isn't tested here.", "the_layer_alone_in_rev-vdW-DF2": {"copies_by_their_bonds": {"P to 2 Mo": 4}}, "known_errors": ["Against 9 binding energies of H, O and small molecules on Ru, Rh and Ir, derived from measurements, the mean absolute error was 0.33 eV (29% of the mean size) in rev-vdW-DF2, 0.49 (43%) in r²SCAN+rVV10, 0.33 (29%) in optB88-vdW and 0.29 (25%) in RPBE. In rev-vdW-DF2, all of them were too strong. RPBE's error is mostly that of NH₃ and two alkanes, which it binds too weakly or not at all. In rev-vdW-DF2, 7 differences between them of over 0.2 eV (0.61 on average) were 25% off, and 100% had the right sign. So rev-vdW-DF2 missed our pass mark (0.2 eV and 25%, with differences under 50% off and 85% right in sign). Trends between faces are barely tested. No measured case had a halogen, a precursor or a large ligand, or was on Mo or a compound.", "That check is of clean faces. Among spectators only two values were checked, water's binding among O on Ru and CO's barrier to burning among O on Rh (with 0.44 of a layer, against the measured 0.5), and the mean absolute error was 0.18 eV (20% of the mean size) in rev-vdW-DF2, 0.33 (37%) in r²SCAN+rVV10, 0.18 (21%) in optB88-vdW and 0.27 (30%) in RPBE. These are too few for a pass.", "A lower arrangement may exist. A fragment that is no step's reactant has seldom had such a start.", "Of 161 random states and tops on covered faces, a search twice as long from another seed found one lower by over 0.1 eV for 29 (18%), by 1.12 eV at most, and only a higher one for 25. It found one for 1 of the 2 that had none.", "In 14 random cases with no spin in the narrower cells, VASP's r²SCAN+rVV10 gave the saddles' heights over their two ends within 0.008 eV of this program's on average (1.0% of their mean size), and 0.04 eV at worst."], "search": "The learned potential PET-MAD relaxed 72 starts, and then 32 changes to the lowest. Another learned potential relaxed the lowest again. DFT relaxed 5 of the proposed structures.", "reaction": "CH3(g) → CH3*", "its_energy_eV": {"covered": {"rev-vdW-DF2": -2.76, "r²SCAN+rVV10": -2.64, "optB88-vdW": -2.69, "RPBE": -2.22, "range": "0.54 eV, 21% of their mean size (0.12 eV without RPBE)", "signs": "agree"}, "clean": {"rev-vdW-DF2": -2.68, "r²SCAN+rVV10": -2.65, "optB88-vdW": -2.58, "RPBE": -2.04}}, "rise_from_the_clean_face_eV": {"rev-vdW-DF2": -0.08, "r²SCAN+rVV10": 0.01, "optB88-vdW": -0.11, "RPBE": -0.17, "range": "0.18 eV, of values near zero (0.12 eV without RPBE)", "signs": "too near zero to tell"}, "in_rev-vdW-DF2": {"bonded": "C to 3 Mo", "bonded_on_the_clean_face": "C to 3 Mo", "bonds_to_the_slab_Å": {"C1–Mo(s)": [2.29, 2.43, 2.44]}, "own_bonds_Å": {"C1–H2": 1.13, "C1–H3": 1.11, "C1–H4": 1.13}, "bader_charge_e": -0.45, "bader_charges_e": {"C1": -0.54, "H2": 0.01, "H3": 0.06, "H4": 0.01}, "work_function_eV": {"the_layer_alone": 5.43, "with_it": 5.48}, "wavenumbers_cm-1": "229 247 380 416 442 590 1232 1264 1325 2632 2682 2862", "to_the_nearest_spectators_Å": ["H4–F(l) 2.93", "H2–F(l) 3.06", "H3–P(l) 3.22"], "structure_Å": "C1 0.00 0.00 1.71; H2 1.02 0.37 2.06; H3 -0.71 0.57 2.35; H4 -0.04 -1.05 2.12; Mo(s) -0.31 -1.71 0.01; Mo(s) -1.24 0.84 -0.02; Mo(s) 1.49 0.77 -0.04; F(l) 0.67 -3.62 3.35; F(l) 3.09 -1.75 2.83; P(l) -3.93 0.56 2.32"}, "run_times": ["a search for a fragment's layers with the learned potential PET-MAD (100 atoms): 1,724 s on 16 vCPUs (AMD EPYC).", "anneals by molecular dynamics, and relaxations with a learned potential, and not DFT (80 atoms): 136 s on one shared H100.", "relaxations with a learned potential, and not DFT, 2 runs (80 to 84 atoms): 2 s each on one shared H100.", "rev-vdW-DF2 relaxation of a slab in our DFT code, 9 runs (80 to 84 atoms): 115 to 253 s each on 16 vCPUs (AMD EPYC, Intel Xeon).", "rev-vdW-DF2 single point on a slab in our DFT code, with a search for lower electronic states, 3 runs (80 to 84 atoms): 33 to 637 s each on 16 vCPUs (AMD EPYC, Intel Xeon).", "a search for a fragment's poses with the learned potential PET-MAD (68 atoms): 51 s on 16 vCPUs (AMD EPYC).", "a search for a fragment's poses among spectators with the learned potential PET-MAD (84 atoms): 331 s on 16 vCPUs (Intel Xeon).", "r²SCAN+rVV10 single point on a slab in our DFT code, with a search for lower electronic states, 2 runs (80 to 84 atoms): 118 to 202 s each on 16 vCPUs (AMD EPYC, Intel Xeon).", "optB88-vdW single point on a slab in our DFT code, with a search for lower electronic states, 2 runs (80 to 84 atoms): 39 to 66 s each on 16 vCPUs (AMD EPYC, Intel Xeon).", "RPBE single point on a slab in our DFT code, with a search for lower electronic states, 2 runs (80 to 84 atoms): 34 to 65 s each on 16 vCPUs (AMD EPYC).", "rev-vdW-DF2 force constants of an adsorbate by finite differences in our DFT code (84 atoms): 360 s on 16 vCPUs (AMD EPYC)."]}